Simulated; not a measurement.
{"formula": "ZrF4", "space_group": "P2_1/c", "property": "Seebeck coefficient against doping and temperature", "of": {"carriers": "holes"}, "method": {"name": "Boltzmann equation at a constant relaxation time, on HSE06's bands with spin–orbit coupling, as our own script fitted them to its levels and r²SCAN's", "program": "The DFT code and BoltzTraP2 26.3.1", "known_error": "In our only tests with gaps over 1 eV in r²SCAN, on three oxides and TiCoSb, whose gaps reach 2.2 eV, it fell short of all 14 measured coefficients, typically by a third."}, "notes": ["BoltzTraP2 interpolated the bands from 93 k-points that symmetry leaves distinct, and misses further points near the edges by about 2 meV.", "Each mass is that of one parabolic band with as many holes and the same conductivity or Seebeck coefficient.", "The values without an axis are for grains of all orientations side by side. In so low a symmetry the axes are the conductivity's principal ones, which are found anew at each doping and temperature.", "While one sign of carrier conducts, the coefficient depends on how the relaxation time changes with energy, and not on its length. The second set of values has scattering in proportion to the density of states, which in doped crystals missed measurements by more, nearly always falling short, and sometimes had the wrong sign.", "Doping only moves the Fermi level in the static crystal's bands, which is crude at 10²¹ per cm³. Phonon drag and polarons are left out, and whether the crystal can be so doped or so heated isn't calculated.", "The remaining notes are on the crystal's structure and ground state.", "The measured crystal that matches it was made under high pressure, and may be only metastable at normal pressure.", "The gap of a halide in r²SCAN is typically 25 to 35% too narrow, by our tests."], "caution": "Some of these results are doubtful; see the notes after them.", "values": {"net_doping_per_cm3": [1e+18, 1e+19, 1e+20, 1e+21], "seebeck_coefficient_microvolt_per_K": {"300 K": [837, 638, 440, 241], "600 K": [887, 689, 490, 292], "900 K": [916, 718, 520, 321]}, "seebeck_coefficient_with_scattering_by_density_of_states_microvolt_per_K": {"300 K": [800, 602, 404, 214], "600 K": [880, 682, 484, 287], "900 K": [918, 719, 521, 323]}, "seebeck_coefficient_by_axis_microvolt_per_K": {"best conducting": {"300 K": [826, 627, 429, 229], "600 K": [870, 672, 474, 275], "900 K": [902, 704, 505, 307]}, "second": {"300 K": [828, 630, 431, 285], "600 K": [926, 727, 529, 330], "900 K": [939, 740, 542, 342]}, "third": {"300 K": [879, 681, 482, 231], "600 K": [875, 677, 479, 280], "900 K": [915, 717, 518, 320]}}, "conductivity_over_relaxation_time_1e18_per_ohm_m_s": {"300 K": [0.0022, 0.022, 0.22, 2.1], "600 K": [0.0014, 0.014, 0.14, 1.3], "900 K": [0.0011, 0.011, 0.11, 1.0]}, "conductivity_over_relaxation_time_by_axis_1e18_per_ohm_m_s": {"best conducting": {"300 K": [0.0039, 0.039, 0.39, 3.6], "600 K": [0.0022, 0.022, 0.22, 2.1], "900 K": [0.0016, 0.016, 0.16, 1.5]}, "second": {"300 K": [0.0013, 0.013, 0.13, 1.3], "600 K": [0.0012, 0.012, 0.12, 1.2], "900 K": [0.001, 0.01, 0.1, 1.0]}, "third": {"300 K": [0.0013, 0.013, 0.13, 1.2], "600 K": [0.00077, 0.0077, 0.076, 0.73], "900 K": [0.00056, 0.0056, 0.056, 0.55]}}, "fermi_level_below_the_valence_band_top_eV": {"300 K": [-0.2, -0.14, -0.08, -0.02], "600 K": [-0.45, -0.33, -0.21, -0.09], "900 K": [-0.71, -0.53, -0.35, -0.17]}, "conductivity_mass_in_electron_masses": {"300 K": [13, 13, 13, 14], "600 K": [20, 20, 20, 21], "900 K": [27, 27, 27, 27]}, "seebeck_mass_in_electron_masses": {"300 K": [14, 14, 14, 14], "600 K": [11, 11, 10, 10], "900 K": [8.8, 8.8, 8.8, 8.7]}, "highest_power_factor_over_relaxation_time_1e10_W_per_m_K2_s": {"300 K": 12, "600 K": 11, "900 K": 11}, "doping_at_that_power_factor_per_cm3": {"300 K": 1e+21, "600 K": 1e+21, "900 K": 1e+21}, "seebeck_coefficient_at_that_power_factor_microvolt_per_K": {"300 K": 241, "600 K": 292, "900 K": 321}, "gap_of_these_bands_eV": 7.83}, "structure": {"cell": {"a": 5.589, "b": 5.602, "c": 7.98, "beta": 105.91}, "sites": [["Zr", "4e", 0.2117, 0.1666, 0.1698], ["F", "4e", 0.0053, 0.0399, 0.7086], ["F", "4e", 0.1414, 0.6578, 0.5213], ["F", "4e", 0.3131, 0.2405, 0.4522], ["F", "4e", 0.4827, 0.0423, 0.7348]], "relaxed_in": "r²SCAN", "starting_structure": "a measured one from the Crystallography Open Database"}, "ground_state": {"method": "r²SCAN", "program": "dft", "energy_above_hull_meV_per_atom": 0, "magnetic_order": "none"}, "notes_on_the_results": {"notes": ["The holes are so heavy that they may hop rather than move in bands, which the calculation assumes.", "The bands are r²SCAN's, corrected by a fit to HSE06's own levels at 38 k-points. Near the edges the fit misses a point that is left out of it by about 4 meV, on average.", "The bands have a gap of 7.83 eV, against a gap of 6.31 eV in r²SCAN with spin–orbit coupling.", "Within 0.3 eV of their top, the valence bands have maxima at the zone-boundary point k = (0, 0.5, 0.5) (one valley), at the zone-boundary point k = (0, 0.5, 0.5) (one valley, 0.02 eV lower), at Γ (one valley, 0.04 eV lower), at Γ (one valley, shared by 2 bands, 0.08 eV lower) and further off at other points. Here k is in the reciprocal axes of the conventional cell. Valleys with a barrier of under 15 meV between them count as one.", "The highest power factor is sought among the dopings of 10¹⁷ to 10²¹ per cm³ that give the coefficient the carriers' own sign, and leave the Fermi level within 0.5 eV of the gap. At 300, 600 and 900 K it is still rising at one of those limits."]}, "run_times": {"this_property": ["r²SCAN+SOC single point with band energies, 4 runs (20 atoms, 40 k-points): from 13 s (bands at 8 k-points) to 40 s (bands at 66 k-points) on 16 vCPUs (AMD EPYC), summing to 1.8 min.", "Gaussian-process model of a hybrid's correction to the bands, 3 runs: 1 to 2 s each on 4 vCPUs, summing to 5 s.", "HSE06+SOC single point with band energies, 3 runs (20 atoms, 18 k-points, light settings): from 1.8 min (bands at 12 k-points) to 1.8 min (bands at 9 k-points) on 16 vCPUs (AMD EPYC), summing to 5.3 min.", "BoltzTraP2, band interpolation and Boltzmann transport (20 atoms, 25 bands, 93 irreducible k-points): 6 s on 4 vCPUs (Intel Xeon).", "BoltzTraP2, band interpolation and search for valleys (20 atoms, 25 bands, 93 irreducible k-points): 2 s on 4 vCPUs (Intel Xeon).", "Together these used 1.9 vCPU-hours."]}}